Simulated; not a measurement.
{"formula": "InGaAlSb3", "space_group": "Imm2", "property": "point defect", "of": {"defect": "Ni on Ga's site"}, "method": {"name": "r²SCAN+rVV10 supercell at one k-point, searched from several starting structures in PBEsol, corrected for its size, and set against HSE06's band edges", "program": "VASP 6.6.1, with our DFT code for the band edges and the permittivity, and pydefect 0.10.1 for the correction", "known_error": "Twenty-nine levels of Ti to Cu, nearly all in tetrahedral semiconductors, were 0.2 eV from measured ones on average, but both in gaps of over 3.5 eV were 0.8 too high; formation energies were 0.5 eV off for Schottky and Frenkel pairs, nearly all in halides, and a like calculation of neutral oxygen vacancies was 0.8 eV off."}, "notes": ["Charges from +1 to −3 were calculated, in a supercell of 54 atoms whose images lie 13.3 Å apart. There, at one mean-value k-point, away from Γ, VASP relaxed 23 defect structures with PBEsol, and then, with r²SCAN+rVV10, the best at each charge that the defect held. A relaxation stops, often at its first step in the second functional, once it is predicted to gain under 4 meV more in the first or 8 meV in the second, and that gain is counted. One that runs out of steps may have up to 50 meV left. The size correction (after Kumagai and Oba) uses a static permittivity of 14.6 to 14.9 by axis.", "Only the nearest neighbours are listed, so longer bonds may be left out.", "The remaining notes are on the crystal's structure and ground state.", "Without spin–orbit coupling, a narrow gap in r²SCAN+rVV10 of a compound of Sb, Te, Hg or Tl can be too wide as well as too narrow.", "With spin–orbit coupling a gap in r²SCAN+rVV10 is usually too narrow, so it needn't be nearer the real one than the gap without."], "caution": "Some of these results are doubtful; see the notes after them.", "values": {"host_band_gap_eV": 0.95, "stable_charges": [0, -1, -2], "transition_levels": [{"charges": "0/-1", "above_valence_band_eV": 0.15, "below_conduction_band_eV": 0.8}, {"charges": "-1/-2", "above_valence_band_eV": 0.74, "below_conduction_band_eV": 0.2}], "formation_energy_with_fermi_level_at_valence_band_top_eV": {"0": 2.01, "-1": 2.16, "-2": 2.9, "-3": 4.23}, "formation_energy_with_fermi_level_in_mid_gap_eV": 1.69, "growth_for_these_energies": {"favours_the_defect": "most", "chemical_potentials_from_elements_at_0_K_eV": {"Ni": -0.86, "Ga": -0.41}, "in_equilibrium_with": ["the phases into which the crystal would decompose, in its place", "elemental Sb", "solid GaSb from the Materials Project", "solid InAlSb₂ from Alexandria", "solid NiAl from the Materials Project", "solid InSb from the Materials Project"]}, "unpaired_electrons": {"0": null, "-1": 2, "-2": 1}, "capture_of_a_carrier": {"charge_before": -2, "captures": "hole", "zero_phonon_line_eV": 0.74, "relaxation_energy_eV": 0.1, "mean_phonon_energy_meV": 17, "huang_rhys_factor": 6.0, "classical_barrier_to_nonradiative_capture_eV": 0.98, "emission_peak_if_radiative_eV": 0.64, "emission_width_at_300_K_eV": 0.18}}, "structure": {"cell": {"a": 4.417, "b": 4.424, "c": 18.834}, "sites": [["In", "2a", 0, 0, 0], ["Ga", "2a", 0, 0, 0.3305], ["Al", "2a", 0, 0, 0.6705], ["Sb", "2b", 0, 0.5, 0.2509], ["Sb", "2b", 0, 0.5, 0.5911], ["Sb", "2b", 0, 0.5, 0.9095]], "relaxed_in": "r²SCAN+rVV10", "starting_structure": "a calculated one from the Materials Project"}, "ground_state": {"method": "r²SCAN+rVV10", "program": "our DFT code", "energy_above_hull_meV_per_atom": 13, "magnetic_order": "none"}, "notes_on_the_results": {"notes": ["Aligned by the mean electrostatic potential, HSE06's valence-band top lies 0.16 eV below r²SCAN+rVV10's, and its conduction-band bottom 0.17 eV above r²SCAN+rVV10's, whose gap is 0.62 eV with the supercell's settings. These values leave out spin–orbit coupling, which narrows the ground state's gap by 0.20 eV. Unless it is said below, a deep level stays put while those edges move, so its depth changes by that edge's shift.", "At a charge of 0 the hole has a wide orbital made of the band's own states, so that hole's energy is counted from the valence-band top, and moves with it from r²SCAN to HSE06.", "At a charge of −1, with two unpaired electrons and 67% of the atoms' spin on one Ni, it has 4 Sb at 2.48 to 2.52 Å, where Ga had 4 Sb at 2.67 Å. At a charge of −2, with one unpaired electron and 73% of the atoms' spin on one Ni, it has 4 Sb at 2.45 to 2.48 Å, where Ga had 4 Sb at 2.67 Å. At a charge of 0, with one unpaired electron and 75% of the atoms' spin on one Ni, it has 4 Sb at 2.46 to 2.52 Å, where Ga had 4 Sb at 2.67 Å.", "These energies put the crystal 13 meV per atom above its competing phases of other formulas, which is within the functional's error, so it is taken as level with them, which narrows the chemical potentials' range or fixes them.", "At a charge of −2 the defect can capture a hole from the valence-band top, which frees 0.74 eV. The atoms then move, by 2.2 amu^½ Å in mass-weighted distance, and give 0.10 eV to phonons, so the emission peaks at 0.64 eV. By the forces that set off that motion, the phonons' mean energy is 17 meV, and so the Huang–Rhys factor is 6.0. That makes the band 0.10 eV wide at half its height in the cold, and 0.18 eV at 300 K. The two states' parabolas cross 0.98 eV up, which is the classical barrier to capture without light. Any error in HSE06's gap passes into these energies. Stiff modes rule the phonons' mean energy, so the Huang–Rhys factor is a lower bound. This isn't the light of a transition within Ni's own d or f shells, which wasn't calculated. In our tests in GaN, this method's emission peaks were 0.15 to 0.9 eV too low.", "Where Ni has a partly filled d or f shell, its levels are less sure, since r²SCAN misplaces such a shell. The spin isn't settled, since with three unpaired electrons the charge of 0 lies only about 0.03 eV higher than with one. That near the conduction-band bottom, and at so high a charge, (−1/−2) may not lie in the gap at all, given the error of the correction for the cell's size.", "With the Fermi level at the valence-band top, the formation energy is 2.25 eV at a charge of +1. By these runs that charge is never stable, and in a larger cell the defect may not keep it."]}, "run_times": {"this_property": ["Our DFT code, r²SCAN single point, 2 runs (6 atoms): 11 s (48 k-points) and 31 s (200 k-points) on 4 vCPUs (AMD EPYC).", "Our DFT code, r²SCAN single point with band energies, 2 runs (6 atoms, 147 k-points): 13 s (bands at 4 k-points) and 29 s (bands at 110 k-points) on 4 vCPUs (AMD EPYC).", "Our DFT code, HSE06 single point with band energies (6 atoms, 72 k-points, bands at 2 k-points): 49 s on 16 vCPUs (AMD EPYC).", "Our DFT code, r²SCAN single point with band energies (6 atoms, 147 k-points, bands at 4 k-points): 10 s on 4 vCPUs (AMD EPYC).", "Our DFT code, r²SCAN DFPT Γ-point phonons, permittivity and Born charges with their ground state (6 atoms, 200 k-points, further k-points of its own for the field's response): 73 s on 16 vCPUs (AMD EPYC).", "pydefect, finite-size charge corrections, 26 runs: 2 to 3 s each on 4 vCPUs (AMD EPYC), summing to 62 s.", "Its runs, timed or not, include those on the perfect crystal, and any on an element, but not those behind its hull of competing phases."]}}